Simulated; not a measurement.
{"subject": "A step of wet etching: the Si–N bond of Si(NH₂)₂F–NHSiH₃, attacked in water by HCl, with 3 further water molecules", "context": "The cluster is a free molecule that stands for one site of silicon nitride, with no lattice to hold it. The etchant is met in hydrochloric acid and the SC-2 clean. Clusters and etchants are crossed systematically, so this needn't be a workable etch, and one step's rate isn't a film's etch rate.", "cluster_smiles": "N[Si:1](N)(F)[NH:2][SiH3]", "etchant_smiles": "[ClH:3]", "numbered_atoms": "1 is the centre, 2 leaves it, and 3 or an atom like it attacks. Protons on N, O, S and halogens are free to move, so the names are of the starting forms.", "total_charge": 0, "method": {"search": "A learned potential (OrbMol-v2), with a correction for the solvent that we fitted to DFT, searched at random for the complexes, intermediates and saddles, with protons passing directly or by way of the other molecules. It kept only paths on which the named etchant breaks the named bond, though a water may bind the centre too, and which leave the cluster's other bonds whole. So an attack by another of the molecules, on another bond or on a capping group may be faster. Most of that search ran on a quicker network that we taught to copy the potential, which then refined the lowest. All structures are closed shells, so no path by way of radicals, or of the solid's own electrons and holes, was searched.", "structures_and_vibrations": "B3LYP-D4 in PySCF, in a C-PCM continuum of water with SMD's radii (but at least 2 Å for metals), then converged the lowest candidates, followed each saddle downhill to both its ends by relaxations in short steps, and gave the vibrations, by differences of its forces. Its basis is def2-SVP on H to F, and def2-TZVP on heavier atoms without the main groups' f functions, with diffuse functions on N, chalcogens and halogens. Every structure, vibration and energy here is from DFT or beyond. ", "energies": "Final energies are single points by PySCF, in the def2-TZVPD basis with density fitting, in SMD's continuum of water at 25 °C, with SMD18's radii for Br and I and at least 2 Å for each metal. Elements past Kr have def2's scalar-relativistic core potentials, and there is no other relativity, no spin–orbit coupling and no counterpoise correction. The second continuum is C-PCM, with 1.2 times the van der Waals radii (1.32 Å for H, and at least 2.4 Å for metals) and no surface tensions. The values in a vacuum are on the same structures. There most ions with two or more negative charges don't bind their last electrons, which only the basis holds in. CCSD(T) is a composite estimate of its basis limit in a vacuum, with ωB97M-V's solvation energy added: Hartree–Fock in quadruple zeta, MP2's correlation extrapolated from triple and quadruple zeta (both by PySCF), and Psi4's DLPNO-CCSD(T) less its local MP2 in triple zeta, with its normal cut-offs, but for a tight one on pairs and looser ones on triples. The bases are jun-cc-pV(n+d)Z for H, B to F and Al to Cl, cc-pwCVnZ for the d block, and aug-cc-pwCVnZ less its highest diffuse shell for the heavier p block, with core potentials from Cu on. The d block's outer cores and the heavier p block's d shells are correlated, and other cores are frozen. On 14 small reactions of ours, the local approximation was 0.014 eV (0.6% of their mean size) from canonical CCSD(T) on average, and at most 0.04 eV (3%), and bound every complex a little too weakly.", "charges_and_bond_orders": "Charges, Wiberg's bond orders (both in intrinsic atomic orbitals) and frontier levels are ωB97M-V's in SMD. Atoms are numbered by their lines in that point's own structure, and angles are in degrees.", "free_energies": "A free energy adds to each method's energy the zero-point and thermal terms of a rigid rotor and harmonic oscillator, with Grimme's free-rotor entropy for soft modes, at 1 mol/L. Each state is the lowest arrangement that was found for it, with no symmetry number or entropy of conformers, so values are for one bond. Changes of conformer and of hydrogen bonds, the moves of protons away from an intermediate's centre or within the reactants' and products' complexes, and a metal's uptake of water are all taken to be fast.", "barriers_and_rates": "The barrier is the largest rise in free energy along the path, from the separate reactants, their complex, or any intermediate that is reached before that rise's top. B3LYP-D4, with estimated thermal terms, judges which minima off the path are so reached. But where such a minimum seemed deep enough to raise the barrier, and its way in lay within about 30 kJ/mol of that top, ωB97M-V at 25 °C settles it for all methods. Every method's barrier is along the path that is lowest by ωB97M-V, which needn't be its own lowest. Rates are Eyring's, with no tunnelling or recrossing. The continuum is that of pure water at 25 °C at every temperature, which is a rough stand-in for a hot or concentrated bath, and its own entropy is counted in the energy. Bringing molecules together costs a gas's entropy here, so a barrier from the separate reactants probably grows too fast with temperature, by roughly 15 kJ/mol in 100 K, and these rates give no reliable activation energy. One sort of minimum off the path doesn't count towards the barrier: one with another of the molecules on its centre, if breaking the named bond from there was found to be clearly easier than returning to the path."}, "known_errors": "These calculations missed their check against measurements, in every method. On 31 measured rates of molecules in water, ωB97M-V's barriers are 13 kJ/mol (17%) off on average, which is over a hundredfold in rate. It orders 49 of 53 clearly different pairs of molecules' rates rightly, but its differences are about as far off as the measured ones are large. Against 19 etch rates of Si, Ge and their compounds, each taken as one site's barrier, it's 27 kJ/mol (30%) off, and orders only 16 of 21 clear pairs rightly, so it doesn't predict selectivities. Its 22 activation energies are 30 kJ/mol (51%) too low on average. No molecule tested an oxidation, fluoride's attack on Si, or any bond of Si or Ge but Si–O, and nothing tested HfO₂, ZrO₂, a low-k film or any III–V compound but AlN. For Si–N bonds, ωB97M-V's barriers are 38 kJ/mol (40%) too low on average against six etch rates of silicon nitride, and they wrongly make it faster than silica in dilute HF. In our own tests, three new searches in place of the one, with an earlier and less thorough way of following them up, moved 102 barriers by 4 kJ/mol (6%) on average, 13 of them by over 10, and by at most 26. Converging and vibrating the structures again in a triple-zeta basis on every atom moved 21 smaller cases' barriers by 1.2 kJ/mol (1.4%) on average, and by at most 4. The forces leave out the grid's response. Adding it, on a finer grid, moved 34 structures' free energies by 0.3 kJ/mol on average (0.4% of a typical barrier), and by at most 3.", "separate_reactants": {"about": "The zero of every level is the cluster alone at 1 mol/L, and the etchant together with its waters at 1 mol/L, each in the continuum. That leaves out the coming together of Cl⁻ and H₃O⁺ from a dilute bath, whose free energy is +22 kJ/mol by ωB97M-V at 1 mol/L, from three waters round each.", "cluster": {"centre": "Si2", "centre's_charge": 1.85, "centre's_neighbours": [{"atoms": "Si2–N5", "group": "NH(Si), which leaves", "length_ang": 1.715, "bond_order": 0.76, "charge": -1.21, "hydrogen_bonds_accepted": 0}, {"atoms": "Si2–N1", "group": "NH₂", "length_ang": 1.704, "bond_order": 0.82, "charge": -1.06, "hydrogen_bonds_accepted": 0, "angle_from_the_leaving_atom": 121}, {"atoms": "Si2–N3", "group": "NH₂", "length_ang": 1.691, "bond_order": 0.86, "charge": -1.05, "hydrogen_bonds_accepted": 0, "angle_from_the_leaving_atom": 106}, {"atoms": "Si2–F4", "group": "F", "length_ang": 1.635, "bond_order": 0.59, "charge": -0.6, "hydrogen_bonds_accepted": 0, "angle_from_the_leaving_atom": 104}], "highest_filled_eV": -9.524, "lowest_empty_eV": 0.815}, "etchant_with_its_waters": {"molecules": "Cl⁻ + H₃O⁺ + 2 H₂O", "highest_filled_eV": -9.665}}, "mechanism": "associative: the centre takes a new group, and the bond breaks afterwards", "lowest_path_found": [{"point": "the reactants' complex", "molecules": "Si₂H₉N₃F⁺ + Cl⁻ + 3 H₂O", "free_energy_at_25_C_kJ_per_mol": {"ωB97M-V": -19.4, "PBE0-D3(BJ)": -21.9, "r²SCAN-D4": -16.8, "LC-ωPBE-D3(BJ)": -20.9, "CCSD(T)": -22.6, "ωB97M-V in C-PCM": -24.4}, "energy_without_thermal_terms_by_ωB97M-V_kJ_per_mol": -73.0, "centre": "Si2", "centre's_charge": 1.89, "centre's_neighbours": [{"atoms": "Si2–N5", "group": "NH(Si), which leaves", "length_ang": 1.677, "bond_order": 0.87, "charge": -1.2, "hydrogen_bonds_accepted": 0}, {"atoms": "Si2–N1", "group": "NH₂", "length_ang": 1.675, "bond_order": 0.89, "charge": -1.05, "hydrogen_bonds_accepted": 0, "angle_from_the_leaving_atom": 113}, {"atoms": "Si2–N3", "group": "NH₃", "length_ang": 1.811, "bond_order": 0.58, "charge": -0.82, "hydrogen_bonds_accepted": 0, "angle_from_the_leaving_atom": 106}, {"atoms": "Si2–F4", "group": "F", "length_ang": 1.613, "bond_order": 0.63, "charge": -0.58, "hydrogen_bonds_accepted": 0, "angle_from_the_leaving_atom": 116}], "imaginary_modes_counted_as_real_per_cm": ["9i"]}, {"point": "saddle 1", "what": "Between the two ends of its descents, Si2–O8 forms.", "unstable_mode_per_cm": "66i", "that_mode_mostly_changes": ["Si2–O8"], "free_energy_at_25_C_kJ_per_mol": {"ωB97M-V": 0.0, "PBE0-D3(BJ)": 7.3, "r²SCAN-D4": 7.0, "LC-ωPBE-D3(BJ)": 2.8, "CCSD(T)": 0.8, "ωB97M-V in C-PCM": -7.4}, "energy_without_thermal_terms_by_ωB97M-V_kJ_per_mol": -61.5, "centre": "Si2", "centre's_charge": 1.87, "centre's_neighbours": [{"atoms": "Si2–N5", "group": "NH(Si), which leaves", "length_ang": 1.693, "bond_order": 0.82, "charge": -1.2, "hydrogen_bonds_accepted": 0}, {"atoms": "Si2–N1", "group": "NH₂", "length_ang": 1.679, "bond_order": 0.9, "charge": -1.04, "hydrogen_bonds_accepted": 0, "angle_from_the_leaving_atom": 125}, {"atoms": "Si2–N3", "group": "NH₃", "length_ang": 1.83, "bond_order": 0.55, "charge": -0.8, "hydrogen_bonds_accepted": 0, "angle_from_the_leaving_atom": 109}, {"atoms": "Si2–F4", "group": "F", "length_ang": 1.631, "bond_order": 0.6, "charge": -0.6, "hydrogen_bonds_accepted": 0, "angle_from_the_leaving_atom": 104}, {"atoms": "Si2–O8", "group": "OH₂", "length_ang": 2.579, "bond_order": 0.12, "charge": -0.76, "hydrogen_bonds_accepted": 0, "angle_from_the_leaving_atom": 80}]}, {"point": "intermediate 1", "what": "an adduct", "molecules": "Si₂H₁₁N₃OF⁺ + Cl⁻ + 2 H₂O", "free_energy_at_25_C_kJ_per_mol": {"ωB97M-V": -32.6, "PBE0-D3(BJ)": -29.0, "r²SCAN-D4": -31.5, "LC-ωPBE-D3(BJ)": -33.0, "CCSD(T)": -36.0, "ωB97M-V in C-PCM": -38.3}, "energy_without_thermal_terms_by_ωB97M-V_kJ_per_mol": -97.7, "centre": "Si2", "centre's_charge": 1.81, "centre's_neighbours": [{"atoms": "Si2–N5", "group": "NH(Si), which leaves", "length_ang": 1.721, "bond_order": 0.77, "charge": -1.19, "hydrogen_bonds_accepted": 0}, {"atoms": "Si2–N1", "group": "NH₃", "length_ang": 1.962, "bond_order": 0.45, "charge": -0.77, "hydrogen_bonds_accepted": 0, "angle_from_the_leaving_atom": 92}, {"atoms": "Si2–N3", "group": "NH₂", "length_ang": 1.703, "bond_order": 0.85, "charge": -1.05, "hydrogen_bonds_accepted": 0, "angle_from_the_leaving_atom": 128}, {"atoms": "Si2–F4", "group": "F", "length_ang": 1.647, "bond_order": 0.57, "charge": -0.61, "hydrogen_bonds_accepted": 0, "angle_from_the_leaving_atom": 114}, {"atoms": "Si2–O8", "group": "OH₂", "length_ang": 1.854, "bond_order": 0.43, "charge": -0.7, "hydrogen_bonds_accepted": 0, "angle_from_the_leaving_atom": 90}], "imaginary_modes_counted_as_real_per_cm": ["7i"]}, {"point": "saddle 2", "what": "Between the two ends of its descents, H23 moves from O8 to O9.", "unstable_mode_per_cm": "513i", "that_mode_mostly_changes": ["O9–H23", "O8–H23"], "free_energy_at_25_C_kJ_per_mol": {"ωB97M-V": -1.0, "PBE0-D3(BJ)": -2.0, "r²SCAN-D4": -6.1, "LC-ωPBE-D3(BJ)": -4.8, "CCSD(T)": 1.2, "ωB97M-V in C-PCM": -1.5}, "energy_without_thermal_terms_by_ωB97M-V_kJ_per_mol": -67.3, "centre": "Si2", "centre's_charge": 1.82, "centre's_neighbours": [{"atoms": "Si2–N5", "group": "NH(Si), which leaves", "length_ang": 1.715, "bond_order": 0.81, "charge": -1.18, "hydrogen_bonds_accepted": 0}, {"atoms": "Si2–N1", "group": "NH₃", "length_ang": 1.884, "bond_order": 0.5, "charge": -0.77, "hydrogen_bonds_accepted": 0, "angle_from_the_leaving_atom": 116}, {"atoms": "Si2–N3", "group": "NH₂", "length_ang": 1.728, "bond_order": 0.8, "charge": -1.01, "hydrogen_bonds_accepted": 1, "angle_from_the_leaving_atom": 131}, {"atoms": "Si2–F4", "group": "F", "length_ang": 1.707, "bond_order": 0.49, "charge": -0.64, "hydrogen_bonds_accepted": 0, "angle_from_the_leaving_atom": 92}, {"atoms": "Si2–O8", "group": "OH₂", "length_ang": 1.847, "bond_order": 0.46, "charge": -0.78, "hydrogen_bonds_accepted": 0, "angle_from_the_leaving_atom": 92}], "other_changing_bonds": [{"atoms": "O8–H23", "length_ang": 1.18, "bond_order": 0.45}, {"atoms": "O9–H23", "length_ang": 1.241, "bond_order": 0.39}], "other_imaginary_modes_counted_as_real_per_cm": ["78i"]}, {"point": "intermediate 2", "what": "an adduct", "molecules": "Si₂H₁₀N₃OF + Cl⁻ + H₃O⁺ + H₂O", "free_energy_at_25_C_kJ_per_mol": {"ωB97M-V": -25.4, "PBE0-D3(BJ)": -28.5, "r²SCAN-D4": -32.6, "LC-ωPBE-D3(BJ)": -28.1, "CCSD(T)": -25.9, "ωB97M-V in C-PCM": -27.2}, "energy_without_thermal_terms_by_ωB97M-V_kJ_per_mol": -101.2, "centre": "Si2", "centre's_charge": 1.81, "centre's_neighbours": [{"atoms": "Si2–N5", "group": "NH(Si), which leaves", "length_ang": 1.729, "bond_order": 0.78, "charge": -1.18, "hydrogen_bonds_accepted": 0}, {"atoms": "Si2–N1", "group": "NH₂", "length_ang": 1.75, "bond_order": 0.74, "charge": -1.0, "hydrogen_bonds_accepted": 1, "angle_from_the_leaving_atom": 125}, {"atoms": "Si2–N3", "group": "NH₃", "length_ang": 1.979, "bond_order": 0.43, "charge": -0.77, "hydrogen_bonds_accepted": 0, "angle_from_the_leaving_atom": 90}, {"atoms": "Si2–F4", "group": "F", "length_ang": 1.717, "bond_order": 0.48, "charge": -0.64, "hydrogen_bonds_accepted": 0, "angle_from_the_leaving_atom": 91}, {"atoms": "Si2–O8", "group": "OH", "length_ang": 1.707, "bond_order": 0.64, "charge": -0.86, "hydrogen_bonds_accepted": 1, "angle_from_the_leaving_atom": 119}]}, {"point": "saddle 3", "what": "Between the two ends of its descents, H22 moves from O9 to N5.", "unstable_mode_per_cm": "858i", "that_mode_mostly_changes": ["N5–H22", "O9–H22"], "free_energy_at_25_C_kJ_per_mol": {"ωB97M-V": -20.6, "PBE0-D3(BJ)": -27.2, "r²SCAN-D4": -31.0, "LC-ωPBE-D3(BJ)": -26.7, "CCSD(T)": -19.7, "ωB97M-V in C-PCM": -22.9}, "energy_without_thermal_terms_by_ωB97M-V_kJ_per_mol": -92.7, "centre": "Si2", "centre's_charge": 1.83, "centre's_neighbours": [{"atoms": "Si2–N5", "group": "NH(Si), which leaves", "length_ang": 1.808, "bond_order": 0.62, "charge": -1.08, "hydrogen_bonds_accepted": 1}, {"atoms": "Si2–N1", "group": "NH₂", "length_ang": 1.736, "bond_order": 0.78, "charge": -1.01, "hydrogen_bonds_accepted": 1, "angle_from_the_leaving_atom": 119}, {"atoms": "Si2–N3", "group": "NH₃", "length_ang": 1.97, "bond_order": 0.44, "charge": -0.78, "hydrogen_bonds_accepted": 0, "angle_from_the_leaving_atom": 89}, {"atoms": "Si2–F4", "group": "F", "length_ang": 1.714, "bond_order": 0.49, "charge": -0.63, "hydrogen_bonds_accepted": 0, "angle_from_the_leaving_atom": 90}, {"atoms": "Si2–O8", "group": "OH", "length_ang": 1.668, "bond_order": 0.73, "charge": -0.91, "hydrogen_bonds_accepted": 0, "angle_from_the_leaving_atom": 116}], "other_changing_bonds": [{"atoms": "N5–H22", "length_ang": 1.352, "bond_order": 0.38}, {"atoms": "O9–H22", "length_ang": 1.18, "bond_order": 0.46}]}, {"point": "intermediate 3", "what": "an adduct", "molecules": "Si₂H₁₁N₃OF⁺ + Cl⁻ + 2 H₂O", "free_energy_at_25_C_kJ_per_mol": {"ωB97M-V": -63.9, "PBE0-D3(BJ)": -58.8, "r²SCAN-D4": -61.7, "LC-ωPBE-D3(BJ)": -65.3, "CCSD(T)": -67.0, "ωB97M-V in C-PCM": -66.0}, "energy_without_thermal_terms_by_ωB97M-V_kJ_per_mol": -132.8, "centre": "Si2", "centre's_charge": 1.83, "centre's_neighbours": [{"atoms": "Si2–N5", "group": "NH₂(Si), which leaves", "length_ang": 1.942, "bond_order": 0.47, "charge": -0.95, "hydrogen_bonds_accepted": 0}, {"atoms": "Si2–N1", "group": "NH₃", "length_ang": 1.954, "bond_order": 0.45, "charge": -0.76, "hydrogen_bonds_accepted": 0, "angle_from_the_leaving_atom": 174}, {"atoms": "Si2–N3", "group": "NH₂", "length_ang": 1.7, "bond_order": 0.85, "charge": -1.04, "hydrogen_bonds_accepted": 0, "angle_from_the_leaving_atom": 92}, {"atoms": "Si2–F4", "group": "F", "length_ang": 1.653, "bond_order": 0.55, "charge": -0.6, "hydrogen_bonds_accepted": 0, "angle_from_the_leaving_atom": 87}, {"atoms": "Si2–O8", "group": "OH", "length_ang": 1.649, "bond_order": 0.75, "charge": -0.93, "hydrogen_bonds_accepted": 0, "angle_from_the_leaving_atom": 95}]}, {"point": "saddle 4", "what": "Between the two ends of its descents, Si2–Cl7 forms.", "unstable_mode_per_cm": "89i", "that_mode_mostly_changes": ["Si2–Cl7"], "free_energy_at_25_C_kJ_per_mol": {"ωB97M-V": 6.5, "PBE0-D3(BJ)": 14.1, "r²SCAN-D4": 12.3, "LC-ωPBE-D3(BJ)": 6.5, "CCSD(T)": 10.5, "ωB97M-V in C-PCM": 2.8}, "energy_without_thermal_terms_by_ωB97M-V_kJ_per_mol": -73.3, "centre": "Si2", "centre's_charge": 1.76, "centre's_neighbours": [{"atoms": "Si2–N5", "group": "NH₂(Si), which leaves", "length_ang": 2.002, "bond_order": 0.42, "charge": -0.94, "hydrogen_bonds_accepted": 0}, {"atoms": "Si2–N1", "group": "NH₃", "length_ang": 1.88, "bond_order": 0.5, "charge": -0.77, "hydrogen_bonds_accepted": 0, "angle_from_the_leaving_atom": 92}, {"atoms": "Si2–N3", "group": "NH₂", "length_ang": 1.766, "bond_order": 0.74, "charge": -0.99, "hydrogen_bonds_accepted": 1, "angle_from_the_leaving_atom": 87}, {"atoms": "Si2–F4", "group": "F", "length_ang": 1.689, "bond_order": 0.53, "charge": -0.63, "hydrogen_bonds_accepted": 0, "angle_from_the_leaving_atom": 175}, {"atoms": "Si2–Cl7", "group": "Cl", "length_ang": 2.771, "bond_order": 0.26, "charge": -0.76, "hydrogen_bonds_accepted": 0, "angle_from_the_leaving_atom": 83}, {"atoms": "Si2–O8", "group": "OH", "length_ang": 1.698, "bond_order": 0.67, "charge": -0.91, "hydrogen_bonds_accepted": 0, "angle_from_the_leaving_atom": 87}]}, {"point": "intermediate 4", "what": "an adduct", "molecules": "Si₂H₁₁N₃OClF + 2 H₂O", "free_energy_at_25_C_kJ_per_mol": {"ωB97M-V": -13.8, "PBE0-D3(BJ)": -5.6, "r²SCAN-D4": -7.4, "LC-ωPBE-D3(BJ)": -18.4, "CCSD(T)": -14.6, "ωB97M-V in C-PCM": -12.1}, "energy_without_thermal_terms_by_ωB97M-V_kJ_per_mol": -85.4, "centre": "Si2", "centre's_charge": 1.69, "centre's_neighbours": [{"atoms": "Si2–N5", "group": "NH₂(Si), which leaves", "length_ang": 1.967, "bond_order": 0.45, "charge": -0.92, "hydrogen_bonds_accepted": 0}, {"atoms": "Si2–N1", "group": "NH₂", "length_ang": 1.794, "bond_order": 0.67, "charge": -1.0, "hydrogen_bonds_accepted": 1, "angle_from_the_leaving_atom": 92}, {"atoms": "Si2–N3", "group": "NH₃", "length_ang": 1.958, "bond_order": 0.46, "charge": -0.75, "hydrogen_bonds_accepted": 0, "angle_from_the_leaving_atom": 172}, {"atoms": "Si2–F4", "group": "F", "length_ang": 1.701, "bond_order": 0.51, "charge": -0.64, "hydrogen_bonds_accepted": 0, "angle_from_the_leaving_atom": 87}, {"atoms": "Si2–Cl7", "group": "Cl", "length_ang": 2.358, "bond_order": 0.52, "charge": -0.59, "hydrogen_bonds_accepted": 0, "angle_from_the_leaving_atom": 87}, {"atoms": "Si2–O8", "group": "OH", "length_ang": 1.732, "bond_order": 0.58, "charge": -0.89, "hydrogen_bonds_accepted": 1, "angle_from_the_leaving_atom": 93}]}, {"point": "saddle 5", "what": "Between the two ends of its descents, Si2–N5 breaks.", "unstable_mode_per_cm": "117i", "that_mode_mostly_changes": ["Si2–N5"], "free_energy_at_25_C_kJ_per_mol": {"ωB97M-V": 9.4, "PBE0-D3(BJ)": 16.5, "r²SCAN-D4": 13.3, "LC-ωPBE-D3(BJ)": 11.4, "CCSD(T)": 10.1, "ωB97M-V in C-PCM": 9.2}, "energy_without_thermal_terms_by_ωB97M-V_kJ_per_mol": -58.0, "centre": "Si2", "centre's_charge": 1.74, "centre's_neighbours": [{"atoms": "Si2–N5", "group": "NH₂(Si), which leaves", "length_ang": 2.67, "bond_order": 0.13, "charge": -0.99, "hydrogen_bonds_accepted": 0}, {"atoms": "Si2–N1", "group": "NH₃", "length_ang": 1.877, "bond_order": 0.52, "charge": -0.77, "hydrogen_bonds_accepted": 0, "angle_from_the_leaving_atom": 177}, {"atoms": "Si2–N3", "group": "NH₂", "length_ang": 1.751, "bond_order": 0.76, "charge": -0.98, "hydrogen_bonds_accepted": 1, "angle_from_the_leaving_atom": 81}, {"atoms": "Si2–F4", "group": "F", "length_ang": 1.669, "bond_order": 0.52, "charge": -0.63, "hydrogen_bonds_accepted": 0, "angle_from_the_leaving_atom": 88}, {"atoms": "Si2–Cl7", "group": "Cl", "length_ang": 2.396, "bond_order": 0.49, "charge": -0.61, "hydrogen_bonds_accepted": 0, "angle_from_the_leaving_atom": 89}, {"atoms": "Si2–O8", "group": "OH", "length_ang": 1.675, "bond_order": 0.72, "charge": -0.9, "hydrogen_bonds_accepted": 0, "angle_from_the_leaving_atom": 78}]}, {"point": "the products' complex", "molecules": "SiH₆N₂OClF + SiH₅N + 2 H₂O", "free_energy_at_25_C_kJ_per_mol": {"ωB97M-V": -37.4, "PBE0-D3(BJ)": -31.9, "r²SCAN-D4": -35.0, "LC-ωPBE-D3(BJ)": -37.2, "CCSD(T)": -40.6, "ωB97M-V in C-PCM": -40.2}, "energy_without_thermal_terms_by_ωB97M-V_kJ_per_mol": -100.3, "centre": "Si2", "centre's_charge": 1.75, "centre's_neighbours": [{"atoms": "Si2–N5", "group": "NH₂(Si), which leaves", "length_ang": 3.954, "bond_order": 0, "charge": -1.0, "hydrogen_bonds_accepted": 1}, {"atoms": "Si2–N1", "group": "NH₃", "length_ang": 1.938, "bond_order": 0.45, "charge": -0.78, "hydrogen_bonds_accepted": 0}, {"atoms": "Si2–N3", "group": "NH₂", "length_ang": 1.699, "bond_order": 0.86, "charge": -1.04, "hydrogen_bonds_accepted": 0}, {"atoms": "Si2–F4", "group": "F", "length_ang": 1.642, "bond_order": 0.57, "charge": -0.61, "hydrogen_bonds_accepted": 0}, {"atoms": "Si2–Cl7", "group": "Cl", "length_ang": 2.316, "bond_order": 0.56, "charge": -0.56, "hydrogen_bonds_accepted": 0}, {"atoms": "Si2–O8", "group": "OH", "length_ang": 1.65, "bond_order": 0.73, "charge": -0.91, "hydrogen_bonds_accepted": 1}]}], "another_path": {"mechanism": "associative: the centre takes a new group, and the bond breaks afterwards", "points": ["the reactants' complex", "saddle 1", "intermediate 1", "saddle 2", "intermediate 2", "saddle 3", "intermediate 3", {"point": "saddle 6", "what": "Between the two ends of its descents, Si2–Cl7 forms and Si2–N5 breaks.", "unstable_mode_per_cm": "112i", "that_mode_mostly_changes": ["Si2–N5"], "free_energy_at_25_C_kJ_per_mol": {"ωB97M-V": 9.9, "PBE0-D3(BJ)": 17.0, "r²SCAN-D4": 13.9, "LC-ωPBE-D3(BJ)": 12.3, "CCSD(T)": 10.3, "ωB97M-V in C-PCM": 8.5}, "energy_without_thermal_terms_by_ωB97M-V_kJ_per_mol": -56.5, "centre": "Si2", "centre's_charge": 1.75, "centre's_neighbours": [{"atoms": "Si2–N5", "group": "NH₂(Si), which leaves", "length_ang": 2.689, "bond_order": 0.13, "charge": -0.99, "hydrogen_bonds_accepted": 0}, {"atoms": "Si2–N1", "group": "NH₃", "length_ang": 1.874, "bond_order": 0.52, "charge": -0.77, "hydrogen_bonds_accepted": 0, "angle_from_the_leaving_atom": 178}, {"atoms": "Si2–N3", "group": "NH₂", "length_ang": 1.75, "bond_order": 0.77, "charge": -0.98, "hydrogen_bonds_accepted": 1, "angle_from_the_leaving_atom": 80}, {"atoms": "Si2–F4", "group": "F", "length_ang": 1.666, "bond_order": 0.53, "charge": -0.63, "hydrogen_bonds_accepted": 0, "angle_from_the_leaving_atom": 88}, {"atoms": "Si2–Cl7", "group": "Cl", "length_ang": 2.411, "bond_order": 0.47, "charge": -0.62, "hydrogen_bonds_accepted": 0, "angle_from_the_leaving_atom": 89}, {"atoms": "Si2–O8", "group": "OH", "length_ang": 1.672, "bond_order": 0.72, "charge": -0.89, "hydrogen_bonds_accepted": 0, "angle_from_the_leaving_atom": 79}], "other_imaginary_modes_counted_as_real_per_cm": ["22i"]}, "the products' complex"]}, "other_minima": [{"point": "intermediate 5", "what": "an adduct", "molecules": "Si₂H₁₃N₃O₂F⁺ + Cl⁻ + H₂O", "free_energy_at_25_C_kJ_per_mol": {"ωB97M-V": -105.5, "PBE0-D3(BJ)": -97.2, "r²SCAN-D4": -102.4, "LC-ωPBE-D3(BJ)": -110.3, "CCSD(T)": -107.6, "ωB97M-V in C-PCM": -105.4}, "energy_without_thermal_terms_by_ωB97M-V_kJ_per_mol": -193.3, "centre": "Si2", "centre's_charge": 1.82, "centre's_neighbours": [{"atoms": "Si2–N5", "group": "NH₂(Si), which leaves", "length_ang": 1.966, "bond_order": 0.45, "charge": -0.93, "hydrogen_bonds_accepted": 0}, {"atoms": "Si2–N1", "group": "NH₃", "length_ang": 1.963, "bond_order": 0.45, "charge": -0.76, "hydrogen_bonds_accepted": 0, "angle_from_the_leaving_atom": 174}, {"atoms": "Si2–N3", "group": "NH₃", "length_ang": 1.953, "bond_order": 0.47, "charge": -0.76, "hydrogen_bonds_accepted": 0, "angle_from_the_leaving_atom": 90}, {"atoms": "Si2–F4", "group": "F", "length_ang": 1.71, "bond_order": 0.49, "charge": -0.63, "hydrogen_bonds_accepted": 0, "angle_from_the_leaving_atom": 88}, {"atoms": "Si2–O8", "group": "OH", "length_ang": 1.714, "bond_order": 0.64, "charge": -0.94, "hydrogen_bonds_accepted": 0, "angle_from_the_leaving_atom": 92}, {"atoms": "Si2–O9", "group": "OH", "length_ang": 1.72, "bond_order": 0.6, "charge": -0.91, "hydrogen_bonds_accepted": 1, "angle_from_the_leaving_atom": 92}]}, {"point": "intermediate 6", "what": "an adduct", "molecules": "Si₂H₁₁N₃OF⁺ + Cl⁻ + 2 H₂O", "free_energy_at_25_C_kJ_per_mol": {"ωB97M-V": -84.5, "PBE0-D3(BJ)": -81.5, "r²SCAN-D4": -83.9, "LC-ωPBE-D3(BJ)": -86.1, "CCSD(T)": -89.7, "ωB97M-V in C-PCM": -85.9}, "energy_without_thermal_terms_by_ωB97M-V_kJ_per_mol": -156.3, "centre": "Si2", "centre's_charge": 1.85, "centre's_neighbours": [{"atoms": "Si2–N5", "group": "NH(Si), which leaves", "length_ang": 1.712, "bond_order": 0.8, "charge": -1.2, "hydrogen_bonds_accepted": 0}, {"atoms": "Si2–N1", "group": "NH₃", "length_ang": 1.963, "bond_order": 0.45, "charge": -0.76, "hydrogen_bonds_accepted": 0, "angle_from_the_leaving_atom": 94}, {"atoms": "Si2–N3", "group": "NH₃", "length_ang": 1.947, "bond_order": 0.47, "charge": -0.76, "hydrogen_bonds_accepted": 0, "angle_from_the_leaving_atom": 92}, {"atoms": "Si2–F4", "group": "F", "length_ang": 1.648, "bond_order": 0.57, "charge": -0.61, "hydrogen_bonds_accepted": 0, "angle_from_the_leaving_atom": 119}, {"atoms": "Si2–O8", "group": "OH", "length_ang": 1.643, "bond_order": 0.76, "charge": -0.94, "hydrogen_bonds_accepted": 0, "angle_from_the_leaving_atom": 125}], "imaginary_modes_counted_as_real_per_cm": ["14i"]}], "ways_into_side_wells": [{"from": "intermediate 1", "to": "intermediate 6", "point": "saddle 7", "what": "Between the two ends of its descents, H12 moves from O10 to N1, H23 moves from O8 to O9 and H25 moves from O9 to O10.", "unstable_mode_per_cm": "722i", "that_mode_mostly_changes": ["O10–H25", "O9–H25"], "free_energy_at_25_C_kJ_per_mol": {"ωB97M-V": 3.4, "PBE0-D3(BJ)": -1.9, "r²SCAN-D4": -7.9, "LC-ωPBE-D3(BJ)": -2.5, "CCSD(T)": 8.1, "ωB97M-V in C-PCM": 0.0}, "energy_without_thermal_terms_by_ωB97M-V_kJ_per_mol": -64.5, "centre": "Si2", "centre's_charge": 1.82, "centre's_neighbours": [{"atoms": "Si2–N5", "group": "NH(Si), which leaves", "length_ang": 1.724, "bond_order": 0.8, "charge": -1.17, "hydrogen_bonds_accepted": 0}, {"atoms": "Si2–N1", "group": "NH₂", "length_ang": 1.76, "bond_order": 0.72, "charge": -0.98, "hydrogen_bonds_accepted": 1, "angle_from_the_leaving_atom": 124}, {"atoms": "Si2–N3", "group": "NH₃", "length_ang": 1.886, "bond_order": 0.51, "charge": -0.78, "hydrogen_bonds_accepted": 0, "angle_from_the_leaving_atom": 121}, {"atoms": "Si2–F4", "group": "F", "length_ang": 1.738, "bond_order": 0.46, "charge": -0.65, "hydrogen_bonds_accepted": 0, "angle_from_the_leaving_atom": 89}, {"atoms": "Si2–O8", "group": "OH", "length_ang": 1.76, "bond_order": 0.56, "charge": -0.9, "hydrogen_bonds_accepted": 1, "angle_from_the_leaving_atom": 92}], "other_changing_bonds": [{"atoms": "N1–H12", "length_ang": 1.633, "bond_order": 0.19}, {"atoms": "O8–H23", "length_ang": 1.535, "bond_order": 0.19}, {"atoms": "O9–H23", "length_ang": 1.032, "bond_order": 0.65}, {"atoms": "O9–H25", "length_ang": 1.215, "bond_order": 0.42}, {"atoms": "O10–H12", "length_ang": 1.041, "bond_order": 0.64}, {"atoms": "O10–H25", "length_ang": 1.209, "bond_order": 0.42}]}, {"from": "intermediate 6", "to": "intermediate 5", "point": "saddle 8", "what": "Between the two ends of its descents, Si2–O9 forms and H20 moves from O9 to N5.", "unstable_mode_per_cm": "1304i", "that_mode_mostly_changes": ["N5–H20", "O9–H20"], "free_energy_at_25_C_kJ_per_mol": {"ωB97M-V": -4.9, "PBE0-D3(BJ)": -5.1, "r²SCAN-D4": -11.5, "LC-ωPBE-D3(BJ)": -11.9, "CCSD(T)": -4.0, "ωB97M-V in C-PCM": -4.0}, "energy_without_thermal_terms_by_ωB97M-V_kJ_per_mol": -80.1, "centre": "Si2", "centre's_charge": 1.81, "centre's_neighbours": [{"atoms": "Si2–N5", "group": "NH(Si), which leaves", "length_ang": 1.872, "bond_order": 0.54, "charge": -1.1, "hydrogen_bonds_accepted": 1}, {"atoms": "Si2–N1", "group": "NH₃", "length_ang": 1.923, "bond_order": 0.48, "charge": -0.76, "hydrogen_bonds_accepted": 0, "angle_from_the_leaving_atom": 162}, {"atoms": "Si2–N3", "group": "NH₃", "length_ang": 1.924, "bond_order": 0.49, "charge": -0.77, "hydrogen_bonds_accepted": 0, "angle_from_the_leaving_atom": 90}, {"atoms": "Si2–F4", "group": "F", "length_ang": 1.688, "bond_order": 0.52, "charge": -0.62, "hydrogen_bonds_accepted": 0, "angle_from_the_leaving_atom": 90}, {"atoms": "Si2–O8", "group": "OH", "length_ang": 1.691, "bond_order": 0.67, "charge": -0.94, "hydrogen_bonds_accepted": 0, "angle_from_the_leaving_atom": 103}, {"atoms": "Si2–O9", "group": "OH₂", "length_ang": 1.966, "bond_order": 0.37, "charge": -0.77, "hydrogen_bonds_accepted": 1, "angle_from_the_leaving_atom": 75}], "other_changing_bonds": [{"atoms": "N5–H20", "length_ang": 1.368, "bond_order": 0.35}, {"atoms": "O9–H20", "length_ang": 1.176, "bond_order": 0.45}]}], "net_reaction": {"about": "That bond's reaction with the neutral reagent, between separate molecules in the continuum with no explicit water, each at 1 mol/L but for water, which is pure. Against eight measured equilibria, ωB97M-V's net reactions are 28 kJ/mol (109%) too favourable for the four in which HF replaces a borate's OH, and 6 (47%) off on average for the rest.", "smiles": "Cl + N[Si](N)(F)N[SiH3] >> N[SiH3] + N[Si](N)(F)Cl", "free_energy_at_25_C_kJ_per_mol": {"ωB97M-V": -33.0, "PBE0-D3(BJ)": -34.9, "r²SCAN-D4": -35.5, "LC-ωPBE-D3(BJ)": -30.8, "CCSD(T)": -31.5, "ωB97M-V in C-PCM": -30.9}, "energy_without_thermal_terms_by_ωB97M-V_kJ_per_mol": -31.4}, "other_saddles_or_held_points": {"about": "These are the structures' own B3LYP-D4 energies, with no thermal terms, above the reactants' complex. None is on the paths above.", "list": [{"between": ["intermediate 3", "a side reaction's product"], "is_a_saddle": false, "energy_kJ_per_mol": 6.7, "changing_bonds_ang": ["Si–N 3.42"]}, {"between": ["intermediate 6", "an adduct"], "is_a_saddle": true, "energy_kJ_per_mol": 22.4, "changing_bonds_ang": ["N–H 1.43", "O–H 1.52", "O–H 1.46", "O–H 1.04", "O–H 1.06", "O–H 1.13"]}, {"between": ["intermediate 4", "an adduct"], "is_a_saddle": true, "energy_kJ_per_mol": 35.3, "changing_bonds_ang": ["N–H 1.26", "O–H 1.25"]}, {"between": ["intermediate 3", "an adduct"], "is_a_saddle": true, "energy_kJ_per_mol": 35.3, "changing_bonds_ang": ["N–H 1.26", "Si–Cl 2.37", "O–H 1.25"]}, {"between": ["an adduct", "an adduct"], "is_a_saddle": true, "energy_kJ_per_mol": 38.5, "changing_bonds_ang": ["Si–Cl 2.88"]}, {"between": ["an adduct", "an adduct"], "is_a_saddle": true, "energy_kJ_per_mol": 39.4, "changing_bonds_ang": ["O–H 1.20", "O–H 1.22"]}, {"between": ["the products' complex", "an adduct"], "is_a_saddle": true, "energy_kJ_per_mol": 46.2, "changing_bonds_ang": ["Si–N 2.66"]}]}, "starts_in_the_search": 9758, "doubts": ["Some of these results are doubtful; see the notes after them."], "series": ["Si–NHSiH₃, with NH₂ or F on the centre, in which what changes is the number of F groups on the centre", "Si(NH₂)₂F–NHSiH₃ with each etchant"], "structures_ang": {"the separate cluster": ["N 1.978 -0.869 -0.623", "Si 0.960 0.347 0.002", "N 0.680 -0.005 1.632", "F 1.819 1.703 -0.305", "N -0.572 0.676 -0.695", "Si -2.114 -0.007 -0.296", "H 1.685 -1.843 -0.571", "H 2.507 -0.700 -1.476", "H 1.382 -0.459 2.212", "H -0.009 0.494 2.191", "H -0.570 1.290 -1.511", "H -3.070 0.368 -1.366", "H -2.635 0.493 1.004", "H -2.042 -1.488 -0.196"], "the reactants' complex": ["N 1.705 1.599 1.641", "Si 0.289 0.722 1.467", "N -0.972 1.520 0.441", "F -0.456 0.754 2.897", "N 0.536 -0.803 0.813", "Si 1.972 -1.793 0.818", "Cl -1.765 -2.532 -0.839", "O 0.068 1.588 -2.148", "O 0.265 -1.073 -2.718", "O -3.280 -0.054 0.261", "H 2.412 1.645 0.910", "H 1.800 2.356 2.316", "H -1.217 2.462 0.774", "H -0.624 1.616 -0.550", "H 0.043 -1.289 -3.637", "H 2.944 -1.368 -0.221", "H 2.644 -1.707 2.137", "H 1.556 -3.188 0.548", "H -0.261 -1.255 0.333", "H 0.973 1.936 -2.137", "H -2.877 -0.892 -0.077", "H 0.164 0.630 -2.385", "H -0.403 -1.558 -2.174", "H -1.870 0.968 0.400", "H -3.644 -0.284 1.130"], "saddle 1": ["N 0.348 2.316 1.775", "Si -0.333 0.838 1.364", "N -1.559 0.902 0.007", "F -1.426 0.634 2.557", "N 0.499 -0.634 1.296", "Si 2.125 -1.083 0.875", "Cl -3.149 -1.808 0.219", "O 1.249 1.287 -0.622", "O -0.243 0.038 -2.479", "O -0.858 -2.501 -1.767", "H 0.137 2.726 2.683", "H 1.160 2.730 1.333", "H -1.152 0.833 -0.943", "H -2.206 0.074 0.091", "H -0.432 -0.921 -2.298", "H 2.308 -1.389 -0.564", "H 3.087 -0.032 1.278", "H 2.420 -2.325 1.636", "H -0.069 -1.419 1.625", "H 1.411 2.210 -0.870", "H -1.576 -2.345 -1.102", "H 0.883 0.862 -1.434", "H -0.349 0.169 -3.433", "H -2.139 1.750 0.036", "H -0.138 -2.913 -1.264"], "intermediate 1": ["N 0.289 -2.436 -2.199", "Si 0.138 -0.948 -0.929", "N 0.622 0.156 -2.132", "F -1.463 -1.315 -0.810", "N 1.136 -1.749 0.222", "Si 1.578 -1.224 1.814", "Cl 0.934 3.144 -0.256", "O -0.152 0.427 0.280", "O -2.394 1.002 1.370", "O -1.887 3.651 1.057", "H -0.022 -3.323 -1.787", "H -0.294 -2.288 -3.030", "H 1.015 -0.124 -3.025", "H 0.752 1.150 -1.951", "H -2.292 1.991 1.348", "H 2.316 0.064 1.823", "H 2.477 -2.273 2.363", "H 0.418 -1.087 2.731", "H 1.552 -2.639 -0.048", "H 0.253 1.339 0.130", "H -1.763 4.155 1.876", "H 1.246 -2.589 -2.536", "H -1.069 0.572 0.717", "H -0.984 3.582 0.663", "H -2.408 0.761 2.309"], "saddle 2": ["N -1.273 -1.010 -0.704", "Si 0.498 -0.490 -0.326", "N 0.827 1.156 -0.734", "F 0.918 -1.020 -1.893", "N 1.486 -1.686 0.407", "Si 2.527 -2.818 -0.394", "Cl -1.252 3.775 3.360", "O -0.204 0.014 1.306", "O -2.001 1.634 1.402", "O -1.673 2.468 -1.131", "H -1.674 -1.593 0.040", "H -1.903 -0.202 -0.804", "H 1.437 1.329 -1.532", "H 1.025 1.817 0.015", "H -2.223 2.014 -1.789", "H 3.562 -2.156 -1.227", "H 1.790 -3.772 -1.261", "H 3.211 -3.596 0.671", "H 1.457 -1.768 1.422", "H 0.441 0.218 2.002", "H -2.010 2.030 0.485", "H -1.338 -1.542 -1.579", "H -1.069 0.814 1.379", "H -0.794 2.008 -1.159", "H -1.762 2.375 2.041"], "intermediate 2": ["N 0.527 -1.369 0.487", "Si 0.141 0.336 0.581", "N -1.685 -0.047 -0.079", "F 1.741 0.722 1.071", "N -0.515 1.122 1.974", "Si 0.382 1.845 3.265", "Cl -2.414 -1.148 -3.191", "O 0.333 1.220 -0.867", "O 0.342 -0.128 -3.084", "O 1.620 -1.996 -1.978", "H 1.285 -1.667 1.101", "H -0.237 -2.040 0.570", "H -1.742 -0.508 -1.004", "H -2.214 -0.641 0.568", "H 0.895 -0.949 -2.741", "H 1.280 0.888 3.962", "H 1.210 3.001 2.834", "H -0.612 2.340 4.254", "H -1.526 1.157 2.091", "H 1.154 1.735 -0.884", "H 1.325 -2.886 -2.225", "H 0.315 0.486 -2.269", "H -0.617 -0.470 -3.200", "H -2.223 0.820 -0.176", "H 1.235 -1.823 -1.061"], "saddle 3": ["N -0.306 1.762 0.661", "Si 0.407 0.990 -0.721", "N -1.390 0.651 -1.454", "F 1.979 1.265 -0.097", "N 0.687 -0.795 -0.666", "Si 2.343 -1.421 -0.463", "Cl -3.505 -1.349 0.150", "O 0.739 1.740 -2.174", "O -0.718 -1.845 1.160", "O -0.358 0.055 2.912", "H 0.278 2.456 1.127", "H -1.264 2.106 0.611", "H -1.345 0.179 -2.364", "H -2.022 0.078 -0.864", "H -0.627 -1.219 1.949", "H 3.291 -0.829 -1.431", "H 2.781 -1.197 0.929", "H 2.247 -2.880 -0.717", "H 0.248 -1.266 -1.466", "H 1.637 2.096 -2.245", "H -1.125 0.279 3.462", "H -0.058 -1.347 0.318", "H -1.674 -1.753 0.853", "H -1.880 1.535 -1.629", "H -0.369 0.711 2.161"], "intermediate 3": ["N 1.255 -1.390 2.457", "Si 0.293 -0.584 0.960", "N 0.020 -2.119 0.280", "F -0.737 0.033 2.095", "N -0.812 0.281 -0.382", "Si -2.605 0.131 -0.259", "Cl 2.344 2.008 -1.875", "O 1.618 0.361 0.694", "O 0.448 -0.261 -2.958", "O -0.255 3.135 -0.527", "H 2.090 -1.904 2.157", "H 1.580 -0.673 3.114", "H 0.403 -2.982 0.656", "H -0.447 -2.275 -0.608", "H 0.934 -1.099 -2.916", "H -2.941 -1.226 0.209", "H -3.163 0.370 -1.608", "H -3.069 1.164 0.687", "H 1.749 0.877 -0.134", "H -0.481 -0.011 -1.325", "H 1.119 0.426 -2.731", "H 0.680 -2.043 2.999", "H -0.608 1.303 -0.353", "H 0.610 2.953 -0.962", "H -0.023 3.524 0.330"], "saddle 4": ["N -0.030 -0.293 1.576", "Si -1.337 0.027 0.263", "N -1.131 -1.425 -0.721", "F -2.544 -0.717 1.180", "N -0.010 0.909 -0.951", "Si 0.717 2.469 -0.408", "Cl -3.140 0.880 -1.661", "O -1.711 1.576 0.848", "O 2.498 -0.436 0.193", "O 1.277 -2.794 -0.445", "H 0.947 -0.286 1.221", "H -0.083 0.388 2.342", "H -1.891 -2.093 -0.596", "H -1.039 -1.270 -1.724", "H 3.326 -0.526 0.687", "H -0.252 3.547 -0.674", "H 1.933 2.673 -1.229", "H 1.086 2.369 1.015", "H -2.431 1.980 0.338", "H -0.566 1.080 -1.801", "H 2.225 -1.358 -0.043", "H -0.174 -1.217 1.997", "H 0.728 0.252 -1.231", "H 1.220 -3.392 0.315", "H 0.381 -2.344 -0.491"], "intermediate 4": ["N 0.369 0.185 1.232", "Si 0.638 -0.488 -0.410", "N 2.471 0.193 -0.521", "F 0.920 -1.244 -1.907", "N -1.095 -1.417 -0.391", "Si -2.555 -0.404 -0.717", "Cl 1.537 -2.422 0.597", "O -0.029 0.916 -1.172", "O -1.748 -0.923 2.593", "O 1.306 3.233 -0.602", "H 0.260 1.200 1.225", "H -0.963 -0.485 2.138", "H 2.935 -0.082 -1.393", "H 2.477 1.220 -0.486", "H -1.206 -1.863 0.528", "H -2.558 0.765 0.175", "H -2.552 -0.046 -2.147", "H -3.727 -1.264 -0.425", "H -0.042 0.869 -2.138", "H 3.061 -0.139 0.247", "H -1.353 -1.527 3.239", "H 1.109 -0.034 1.898", "H -1.053 -2.191 -1.065", "H 1.069 3.496 0.299", "H 0.732 2.452 -0.794"], "saddle 5": ["N 1.492 0.525 1.383", "Si 0.239 0.744 0.003", "N 0.345 -0.813 -0.792", "F -1.044 0.266 0.957", "N -1.499 1.168 -1.979", "Si -3.134 0.846 -1.475", "Cl 2.001 1.476 -1.446", "O -0.144 2.360 0.219", "O 0.877 -1.829 2.976", "O 1.670 -2.852 0.565", "H 2.425 0.293 1.026", "H 1.596 1.383 1.936", "H 0.758 -0.806 -1.723", "H -0.554 -1.294 -0.843", "H 1.210 -2.322 2.185", "H -3.218 -0.576 -1.068", "H -4.155 1.075 -2.536", "H -3.453 1.739 -0.337", "H 0.390 2.962 -0.317", "H -1.150 0.590 -2.746", "H 1.527 -1.998 3.674", "H 1.226 -0.237 2.041", "H -1.289 2.143 -2.197", "H 1.255 -2.095 0.057", "H 2.625 -2.750 0.435"], "the products' complex": ["N -2.085 -0.528 1.466", "Si -1.527 0.398 -0.142", "N -3.040 0.130 -0.870", "F -1.276 1.723 0.795", "N 1.640 -0.718 -2.229", "Si 2.690 0.678 -2.117", "Cl -0.855 1.641 -1.976", "O -0.217 -0.600 -0.236", "O -0.091 -0.231 3.621", "O 1.785 -0.602 1.650", "H -2.226 -1.532 1.311", "H -2.966 -0.163 1.842", "H -3.782 -0.417 -0.442", "H -3.265 0.450 -1.805", "H 0.673 -0.302 2.998", "H 4.117 0.288 -2.272", "H 2.329 1.641 -3.182", "H 2.543 1.322 -0.789", "H 1.140 -0.810 -3.115", "H 2.078 -1.617 -2.019", "H 1.080 -0.600 0.958", "H -1.387 -0.437 2.228", "H 0.395 -0.575 -1.037", "H 2.334 0.169 1.443", "H -0.086 0.692 3.918"], "saddle 6": ["N 1.429 0.184 1.412", "Si 0.128 0.458 0.091", "N 0.128 -1.100 -0.706", "F -1.135 0.055 1.100", "N -1.689 0.897 -1.843", "Si -2.554 2.400 -1.688", "Cl 1.867 1.095 -1.454", "O -0.153 2.093 0.298", "O 0.836 -2.188 2.980", "O 1.527 -3.174 0.523", "H 2.342 -0.054 1.013", "H 1.569 1.027 1.980", "H 0.482 -1.109 -1.660", "H -0.789 -1.549 -0.698", "H 1.135 -2.673 2.171", "H -3.190 2.453 -0.351", "H -3.634 2.569 -2.701", "H -1.596 3.514 -1.865", "H 0.398 2.657 -0.262", "H -2.260 0.051 -1.810", "H 1.505 -2.381 3.655", "H 1.177 -0.588 2.065", "H -1.075 0.825 -2.657", "H 1.080 -2.408 0.058", "H 2.473 -3.054 0.351"], "intermediate 5": ["N 0.659 2.463 0.776", "Si 0.526 0.542 0.396", "N -0.958 1.017 -0.782", "F 1.549 0.815 -0.947", "N 0.368 -1.329 -0.188", "Si 1.496 -1.934 -1.457", "Cl -2.425 -1.755 -1.763", "O 1.832 0.165 1.440", "O -0.649 0.322 1.633", "O -3.102 -0.914 1.254", "H -3.009 -1.228 0.330", "H -0.207 2.864 1.150", "H -1.680 1.549 -0.285", "H -0.650 1.595 -1.570", "H 0.927 3.027 -0.037", "H 1.159 -1.276 -2.731", "H 2.882 -1.675 -1.024", "H 1.269 -3.394 -1.564", "H -0.594 -1.552 -0.515", "H 0.483 -1.887 0.667", "H 2.704 0.213 1.027", "H 1.379 2.620 1.487", "H -2.239 -0.473 1.431", "H -0.267 0.021 2.470", "H -1.454 0.205 -1.198"], "intermediate 6": ["N 2.326 -0.222 1.476", "Si 1.105 0.205 0.000", "N 0.111 0.744 -1.585", "F 2.205 1.361 -0.411", "N -0.188 0.624 1.041", "Si -0.419 0.618 2.759", "Cl -2.674 -0.939 -2.295", "O 1.398 -1.307 -0.571", "O 0.025 -2.482 -2.576", "O -2.886 1.350 -0.139", "H 2.533 0.563 2.105", "H 3.230 -0.505 1.081", "H -0.755 0.200 -1.760", "H -0.169 1.729 -1.543", "H 0.378 -2.302 -3.461", "H -1.809 1.054 3.025", "H -0.204 -0.732 3.346", "H 0.527 1.536 3.448", "H -0.867 -2.058 -2.568", "H -1.056 0.913 0.570", "H -2.920 0.613 -0.792", "H 2.024 -1.011 2.057", "H 0.900 -1.682 -1.343", "H -3.498 1.082 0.563", "H 0.683 0.648 -2.430"], "saddle 7": ["N -0.989 1.372 -0.323", "Si 0.512 0.457 -0.376", "N 1.579 0.779 -1.897", "F 1.356 1.782 0.368", "N 1.074 -0.572 0.889", "Si 1.975 -0.122 2.291", "Cl -0.753 0.262 -4.056", "O -0.220 -0.903 -1.220", "O -2.118 -2.020 0.082", "O -2.597 0.009 1.299", "H -0.907 2.365 -0.104", "H -1.965 0.638 0.761", "H 2.061 1.683 -1.872", "H 2.301 0.057 -2.005", "H -1.768 -2.732 0.644", "H 1.289 0.891 3.134", "H 2.138 -1.354 3.110", "H 3.335 0.395 1.987", "H 0.834 -1.559 0.810", "H 0.996 0.739 -2.760", "H -0.536 -0.689 -2.128", "H -1.602 1.264 -1.133", "H -1.330 -1.664 -0.481", "H -2.260 -0.017 2.210", "H -2.404 -1.061 0.770"], "saddle 8": ["N 1.368 -1.330 -0.655", "Si 0.042 0.063 -0.621", "N -1.194 -1.075 0.314", "F 1.210 1.080 -1.295", "N -0.953 1.559 -0.096", "Si -0.800 3.114 -0.896", "Cl 0.171 -3.968 0.804", "O -0.691 -0.395 -2.075", "O 0.714 0.503 1.173", "O 0.978 -1.736 2.979", "H 2.216 -1.065 -0.144", "H 1.657 -1.511 -1.622", "H -2.091 -1.092 -0.181", "H -1.391 -0.765 1.272", "H 0.887 -0.931 2.431", "H -1.931 3.962 -0.446", "H 0.474 3.760 -0.508", "H -0.855 2.996 -2.374", "H -1.925 1.366 0.160", "H -0.103 1.319 0.949", "H 0.752 -2.467 2.365", "H 1.070 -2.245 -0.263", "H -0.306 0.003 -2.868", "H 1.592 0.921 1.194", "H -0.890 -2.066 0.404"]}, "notes_on_the_results": {"doubts": ["A side branch leads to intermediate 5 and intermediate 6, with another of the molecules bound to the centre. By a scan on the learned potential, with ωB97M-V's energy at its top, breaking the named bond from there, or one like it, is easier than returning to the path. That rival reaction may well be the main one, and the barrier leaves its branch out."]}, "run_times": ["search by a learned potential (OrbMol-v2) plus a model of solvation (25 atoms): 527 s on 32 vCPUs (Intel Xeon).", "convergence of saddles, with the descents to their ends, by B3LYP-D4 in C-PCM water, in PySCF, 15 runs (25 atoms): 179 to 1,021 s each on 8 vCPUs (AMD EPYC, Intel Xeon).", "relaxation of the lowest candidates by B3LYP-D4 in C-PCM water, in PySCF, 8 runs (25 atoms): 259 to 509 s each on 8 vCPUs (AMD EPYC, Intel Xeon).", "vibrations by B3LYP-D4 in C-PCM water, in PySCF, 17 runs (14 to 25 atoms): 147 to 850 s each on 16 vCPUs (AMD EPYC, Intel Xeon).", "def2-TZVPD single points in PySCF, in four functionals in SMD water, and in ωB97M-V also in C-PCM and a vacuum, 24 runs (2 to 25 atoms): 9 to 854 s each on 4 vCPUs (AMD EPYC, Intel Xeon).", "search by a learned potential (OrbMol-v2) plus a model of solvation, 4 runs (11 to 14 atoms): 124 to 195 s each on 16 vCPUs (AMD EPYC, Intel Xeon).", "relaxation of the lowest candidates by B3LYP-D4 in C-PCM water, in PySCF, 5 runs (2 to 14 atoms): 16 to 324 s each on 4 vCPUs (AMD EPYC).", "vibrations by B3LYP-D4 in C-PCM water, in PySCF, 4 runs (2 to 11 atoms): 7 to 170 s each on 4 vCPUs (AMD EPYC).", "search by a learned potential (OrbMol-v2) plus a model of solvation, 3 runs (2 to 9 atoms): 9 to 27 s each on 4 vCPUs (AMD EPYC)."]}